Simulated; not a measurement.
{"formula": "KRhO3", "space_group": "R-3", "property": "band gap", "method": {"name": "HSE06, without phonons or spin–orbit coupling", "program": "dft", "known_error": "In our one test on a magnet of a 4d or 5d metal HSE06's gap was about 2 eV wider than the measured one, and in 44 magnetic insulators of 3d metals it missed by 0.7 eV on average."}, "notes": ["HSE06's band edges were sought on its k-mesh, at points where the ground state's bands lie at or near their edges, and where its own levels pointed to a narrower gap. So a place that symmetry doesn't fix is usually taken from those bands, and is only rough.", "An atomic sphere holds only a third to three quarters of a 4d or 5d ion's spin.", "Coordinates of k are in the reciprocal axes of the conventional cell.", "The remaining notes are on the crystal's structure and ground state.", "r²SCAN can choose the wrong magnetic order, or give one to a crystal that really has none."], "caution": "Some of these results are doubtful; see the notes after them.", "structure": {"cell": {"a": 5.316, "c": 17.695}, "sites": [["K", "6c", 0, 0, 0.1393], ["Rh", "6c", 0, 0, 0.3342], ["O", "18f", 0.0024, 0.4065, 0.9382]], "relaxed_in": "r²SCAN", "starting_structure": "a calculated one from the Alexandria database"}, "values": {"band_gap_eV": 1.55, "gap_type": "indirect", "valence_top_at": "near k = (0.33, 0.33, 0.29)", "conduction_bottom_at": "zone-boundary point k = (0, 0, 1.5)", "least_direct_gap_eV": 1.76, "least_direct_gap_at": "zone-boundary point k = (0, 0, 1.5)", "sizes_of_the_largest_moments_within_atomic_spheres_μB": {"Rh": 0.82}}, "ground_state": {"method": "r²SCAN", "program": "dft", "energy_above_hull_meV_per_atom": 44, "band_gap_eV": 0.21, "magnetic_order": "antiferromagnetic"}, "notes_on_the_results": {"notes": ["HSE06 can hold up moments and open a false gap in a compound of a 4d or 5d metal that is really a metal, as many ruthenates and molybdates are.", "The remaining notes are on the crystal's structure and ground state.", "The ground state leaves out spin–orbit coupling, which is strong on Rh, and can change or remove the moments, and with them the order and any gap."]}, "run_times": {"this_property": ["HSE06 single point with band energies, 2 runs (10 atoms, 4×4×4 k-mesh, bands at 3 k-points, spin-polarised): 22 to 28 s each on 16 vCPUs (AMD EPYC)."]}}